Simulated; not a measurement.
{"formula": "C15H11ClO", "space_group": "P-1", "property": "refractive index and optical absorption", "method": {"name": "r²SCAN+rVV10 by independent particles, moved to HSE06's gap, without excitons, local fields, phonons or spin–orbit coupling", "program": "dft", "known_error": "In our tests on three crystals of molecules or rare-gas atoms the refractive index was 6 to 9% too high, partly because their relaxed cells are denser than the measured ones."}, "notes": ["Local fields, which are strong in a molecule or a molecular ion, would lower the index most along its bonds, and can halve the birefringence, though they hardly changed a carbonate's.", "The onsets rest on HSE06's gap, which is too narrow in such crystals, and leave out excitons, which lower a real edge and so take back much of that error, or reverse it. In our two tests, that gap lay 0.3 and 0.4 eV above the measured edge of absorption.", "Coordinates of k are in the reciprocal axes of the conventional cell.", "The remaining notes are on the crystal's structure and ground state.", "In a crystal of molecules, the gap in r²SCAN+rVV10 was typically 35 to 45% narrower than by G₀W₀ in our tests."], "structure": {"cell": {"a": 5.787, "b": 7.421, "c": 12.98, "alpha": 81.84, "beta": 88.54, "gamma": 86.06}, "sites": [["C", "2i", 0.0079, 0.1529, 0.1687], ["C", "2i", 0.0125, 0.7837, 0.5496], ["C", "2i", 0.0723, 0.8029, 0.736], ["C", "2i", 0.0773, 0.1674, 0.3485], ["C", "2i", 0.0948, 0.2802, 0.6219], ["C", "2i", 0.1576, 0.2608, 0.5232], ["C", "2i", 0.1662, 0.3099, 0.8046], ["C", "2i", 0.2316, 0.0776, 0.1555], ["C", "2i", 0.241, 0.3331, 0.7], ["C", "2i", 0.3028, 0.0923, 0.3364], ["C", "2i", 0.3019, 0.3574, 0.8818], ["C", "2i", 0.3773, 0.0463, 0.2404], ["C", "2i", 0.411, 0.5435, 0.2479], ["C", "2i", 0.4556, 0.4071, 0.675], ["C", "2i", 0.4868, 0.5681, 0.1444], ["H", "2i", 0.001, 0.2523, 0.8248], ["H", "2i", 0.0821, 0.7483, 0.3541], ["H", "2i", 0.2464, 0.7437, 0.7262], ["H", "2i", 0.2405, 0.3388, 0.9619], ["H", "2i", 0.2474, 0.4839, 0.2679], ["H", "2i", 0.2899, 0.0438, 0.0803], ["H", "2i", 0.3344, 0.2772, 0.4955], ["H", "2i", 0.3817, 0.5271, 0.0848], ["H", "2i", 0.4201, 0.0678, 0.4014], ["H", "2i", 0.4494, 0.014, 0.7692], ["H", "2i", 0.4828, 0.5738, 0.4051], ["O", "2i", 0.222, 0.7787, 0.5302], ["Cl", "2i", 0.1744, 0.809, 0.9382]], "relaxed_in": "r²SCAN+rVV10", "starting_structure": "a measured one from the Crystallography Open Database"}, "values": {"refractive_index_at_long_wavelengths": 1.91, "electronic_permittivity": 3.64, "refractive_index_at_589_nm": 2.02, "refractive_index_at_589_nm_by_polarisation": {"nearly perpendicular to the ac plane": 1.61, "at 21° from a": 1.95, "at 22° from c": 2.41}, "birefringence_at_long_wavelengths": 0.614, "birefringence_at_589_nm": 0.799, "abbe_number": 8.8, "onset_of_direct_absorption_at_1_per_μm_eV": 3.16, "onset_above_band_gap_eV": 0.15, "onset_of_direct_absorption_at_10_per_μm_eV": 3.27, "direct_absorption_at_589_nm_per_μm": 0, "efficiency_of_an_ideal_solar_cell_0.5_μm_thick_by_direct_absorption_percent": 3.2}, "ground_state": {"method": "r²SCAN+rVV10", "program": "dft", "energy_above_hull_meV_per_atom": 209, "magnetic_order": "none"}, "notes_on_the_results": {"notes": ["Every transition is moved up by 0.70 eV, which makes the least direct gap 3.02 eV, as in HSE06. That is also its band gap, to within 0.02 eV.", "The transition across r²SCAN+rVV10's least direct gap, at the zone-boundary point k = (0.5, 0.5, 0.5), is forbidden or nearly so: its Kane energy 2|p|²/m is under 0.01 eV. The first transition at that point whose mean Kane energy is 1 eV or more lies 0.66 eV higher.", "Some polarisation reaches 1 per μm at 3.11 eV, and at 3.72 eV all of them do, a spread of 0.61 eV. The first polarisation lies at 27° from c and the last at 31° from b, 83° apart.", "Up to 10 eV, the mean ε₂, smoothed by 0.1 eV, has peaks of 6.2 at 3.7 eV, 1.9 at 4.3 eV, 5.1 at 5.8 eV and 1.5 at 7.1 eV.", "Sunlight (AM1.5G) offers 1.8 mA/cm² above the band gap of 3.01 eV, of which a film 500 nm thick on a mirror, with no reflection at its front, absorbs 1.3. With only the radiative loss of a perfect absorber with that gap, a film's efficiency would be 3.2%."]}, "run_times": {"this_property": ["HSE06 single point with band energies (56 atoms, 18 k-points, bands at 7 k-points): 54 s on 32 vCPUs (Intel Xeon).", "r²SCAN+rVV10 single point with independent-particle optics (56 atoms, 32 k-points, 218 bands, k·p interpolation between the k-points): 61 s on 16 vCPUs (Intel Xeon).", "r²SCAN+rVV10 single point with independent-particle optics (56 atoms, 32 k-points, 1 k-point for the optics, 73 empty bands): 33 s on 16 vCPUs (Intel Xeon).", "Together these used 54 vCPU-minutes."]}}